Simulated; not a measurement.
{"formula": "C30H38N6O2", "space_group": "P-1", "property": "relaxed structure and formation energy", "method": {"name": "r²SCAN+rVV10", "program": "dft", "known_error": "On molecular and organic crystals with hydrogen in our tests, none with a Hubbard U, it put 14 formation energies 0.1 eV per atom below their measured enthalpies, and made volumes 5% too small, on average. Its competing phases and elements may have used any of our builds. Put on one zero, their energies agreed within 0.13 meV per atom in nine of ten, but about one magnetic run in fifty ended in another state."}, "notes": ["The hull is built from a list of measured and predicted phases of these elements, in the same method. Most of those were relaxed by a learned potential and then loosely by DFT, which in a few left the potential's cell as it was.", "The formation energy leaves out zero-point energy, which matters with so much hydrogen.", "The cohesive energy is relative to free atoms, and not to free molecules.", "An organic compound can lie far above the hull and still keep, since its bonds change only over high barriers.", "The groups are judged by their atoms' distances, and leave out bonds to metals.", "A label such as C1 counts that element's sites, in the structure's order.", "The formation energy is relative to graphite, H₂ molecules, O₂ molecules and N₂ molecules.", "Our list of phases has no other structure of this formula, so none was compared."], "caution": "Some of these results are doubtful; see the notes after them.", "values": {"formation_energy_eV_per_atom": -0.078, "energy_above_hull_meV_per_atom": 191, "cohesive_energy_eV_per_atom": 4.74, "band_gap_eV": 1.18, "gap_is_direct": false, "least_direct_gap_eV": 1.25, "density_g_per_cm3": 1.27, "volume_Å3_per_atom": 8.88, "magnetic_order": "none", "covalent_groups_of_non_metals_per_formula_unit": {"C30H38N6O2": 1}, "dimensions_of_bonding": 0, "is_polar": false, "nearest_neighbours_Å": {"C–H": 1.08, "C–N": 1.16, "C–O": 1.34, "C–C": 1.37}, "neighbours": {"C1": "3 H at 1.09 Å and 1 C at 1.52 Å", "C2": "3 C (1 at 1.41 and 2 at 1.42 Å)", "C3, C7 and C10": "1 H at 1.08 Å and 2 C at 1.37 to 1.42 Å (C–C–C 120 to 122°)", "C4 and C8": "2 H at 1.09 to 1.10 Å (106° apart) and 2 C at 1.51 to 1.53 Å (C–C–C 112 to 113°)", "C5": "1 H at 1.09 Å, 1 N at 1.31 Å and 1 C at 1.42 Å (N–C–C 122°)", "C6": "1 O at 1.34 Å and 2 C at 1.38 and 1.42 Å", "C9": "2 H at 1.10 Å (110° apart), 1 O at 1.43 Å and 1 C at 1.51 Å (O–C–C 106°)", "C11 and C13": "1 N at 1.36 Å and 2 C at 1.39 to 1.43 Å", "C12 and C15": "3 H at 1.09 to 1.10 Å and 1 N at 1.45 Å", "C14": "1 N at 1.16 Å and 1 C at 1.43 Å (N–C–C 175°)", "H1, H2, H3, H4, H5, H6, H7, H8, H9, H10, H11, H12, H13, H14, H15, H16, H17, H18 and H19": "1 C at 1.08 to 1.10 Å", "O": "2 C at 1.34 and 1.43 Å (121° apart)", "N1": "2 C at 1.31 and 1.36 Å (121° apart)", "N2": "1 C at 1.16 Å", "N3": "3 C (1 at 1.36 and 2 at 1.45 Å)"}, "lowest_mixture_of_other_formulas": [{"formula": "C", "share_of_atoms": 0.342}, {"formula": "CH4", "space_group": "I-43m", "share_of_atoms": 0.263, "formation_energy_eV_per_atom": -0.258, "structure_is_from": "the Materials Project"}, {"formula": "NH3", "space_group": "P2_13", "share_of_atoms": 0.21, "formation_energy_eV_per_atom": -0.365, "structure_is_from": "the Materials Project"}, {"formula": "NH3·H2O", "space_group": "Pbca", "share_of_atoms": 0.184, "formation_energy_eV_per_atom": -0.675}], "energy_above_that_mixture_meV_per_atom": 191}, "structure": {"cell": {"a": 8.535, "b": 8.967, "c": 10.506, "alpha": 116.28, "beta": 98.19, "gamma": 103.08}, "sites": [["C", "2i", -0.0052, 0.3399, 0.1523], ["C", "2i", 0.0222, 0.1888, 0.6603], ["C", "2i", 0.038, 0.1409, 0.7709], ["C", "2i", 0.0959, 0.2872, 0.2471], ["C", "2i", 0.1359, 0.8505, 0.4337], ["C", "2i", 0.1724, 0.2731, 0.6414], ["C", "2i", 0.1906, 0.1717, 0.8572], ["C", "2i", 0.2157, 0.4459, 0.3893], ["C", "2i", 0.2893, 0.3981, 0.5003], ["C", "2i", 0.3278, 0.3047, 0.7269], ["C", "2i", 0.3407, 0.256, 0.8381], ["C", "2i", 0.3532, 0.6357, 0.097], ["C", "2i", 0.4254, 0.9585, 0.5073], ["C", "2i", 0.4359, 0.9082, 0.6191], ["C", "2i", 0.4999, 0.7708, 0.9667], ["H", "2i", 0.0098, 0.2046, 0.2757], ["H", "2i", 0.0762, 0.9249, 0.2154], ["H", "2i", 0.0915, 0.7754, 0.9482], ["H", "2i", 0.0787, 0.5844, 0.7856], ["H", "2i", 0.0745, 0.4216, 0.1188], ["H", "2i", 0.149, 0.5371, 0.4421], ["H", "2i", 0.1356, 0.8188, 0.5228], ["H", "2i", 0.1667, 0.2067, 0.1849], ["H", "2i", 0.1962, 0.1304, 0.9395], ["H", "2i", 0.2519, 0.5826, -0.0025], ["H", "2i", 0.3184, 0.5187, 0.3657], ["H", "2i", 0.3551, 0.3031, 0.4541], ["H", "2i", 0.3745, 0.5161, 0.6001], ["H", "2i", 0.3581, 0.5267, 0.1163], ["H", "2i", 0.3246, 0.7344, 0.1904], ["H", "2i", 0.3698, 0.7347, 0.909], ["H", "2i", 0.4393, 0.3642, 0.7067], ["H", "2i", 0.444, 0.0863, 0.9791], ["H", "2i", 0.436, 0.2889, 0.1161], ["O", "2i", 0.1494, 0.3191, 0.5362], ["N", "2i", 0.2759, 0.9235, 0.4163], ["N", "2i", 0.4318, 0.8597, 0.7045], ["N", "2i", 0.4913, 0.2908, 0.9268]], "relaxed_in": "r²SCAN+rVV10", "before_relaxation": {"source": "a measured one from the Crystallography Open Database", "space_group": "P-1", "cell": {"a": 8.572, "b": 9.491, "c": 10.628, "alpha": 115.27, "beta": 98.16, "gamma": 102.71}, "sites": [["C", "2i", 0.002, 0.342, 0.1546], ["C", "2i", 0.0183, 0.1817, 0.6536], ["C", "2i", 0.0392, 0.1284, 0.7571], ["C", "2i", 0.0911, 0.2972, 0.2546], ["C", "2i", 0.141, 0.8533, 0.435], ["C", "2i", 0.163, 0.2699, 0.6386], ["C", "2i", 0.1922, 0.1571, 0.8387], ["C", "2i", 0.2029, 0.4416, 0.3916], ["C", "2i", 0.2752, 0.3979, 0.5025], ["C", "2i", 0.3189, 0.302, 0.7212], ["C", "2i", 0.3377, 0.2461, 0.8253], ["C", "2i", 0.3606, 0.6369, 0.1084], ["C", "2i", 0.4278, 0.9583, 0.5071], ["C", "2i", 0.4422, 0.9013, 0.6125], ["C", "2i", 0.4926, 0.7792, 0.9843], ["H", "2i", 0.0103, 0.2304, 0.2785], ["H", "2i", 0.0544, 0.9285, 0.2292], ["H", "2i", 0.0644, 0.7559, 0.9319], ["H", "2i", 0.0684, 0.5979, 0.7998], ["H", "2i", 0.0809, 0.4088, 0.1308], ["H", "2i", 0.1409, 0.5159, 0.4333], ["H", "2i", 0.1479, 0.8211, 0.5064], ["H", "2i", 0.1567, 0.2311, 0.2056], ["H", "2i", 0.2004, 0.1169, 0.9045], ["H", "2i", 0.2666, 0.647, 0.056], ["H", "2i", 0.2931, 0.4996, 0.3687], ["H", "2i", 0.3379, 0.3234, 0.4634], ["H", "2i", 0.3486, 0.4957, 0.5877], ["H", "2i", 0.3513, 0.5229, 0.0721], ["H", "2i", 0.3639, 0.6845, 0.209], ["H", "2i", 0.3831, 0.7877, 0.9649], ["H", "2i", 0.4122, 0.3606, 0.7086], ["H", "2i", 0.4267, 0.115, 0.9785], ["H", "2i", 0.4901, 0.2966, 0.1033], ["O", "2i", 0.1382, 0.3211, 0.5381], ["N", "2i", 0.2764, 0.9284, 0.4195], ["N", "2i", 0.4424, 0.8497, 0.6908], ["N", "2i", 0.4902, 0.2794, 0.9093]]}}, "measured": ["Measured at 296 K: a = 8.572 Å, b = 9.491 Å, c = 10.628 Å, α = 115.27°, β = 98.16° and γ = 102.71° (Jindo et al., CrystEngComm, 2015; COD 7221737). The relaxed volume is 8.2% smaller. In the measured cell, the relaxed fractional coordinates put every atom but H within 0.20 Å of its measured place, and every H within 0.72 Å. A measured place of H is often rough, above all where it was found with X-rays, which hardly see H and put it too near the atom that it is bonded to. One C atom's nearest N in the measured crystal lies at 1.13 Å, and in the relaxed one those two lie 1.16 Å apart. Either the calculation or the measurement may be at fault, since published coordinates are often much less sure than the cell."], "notes_on_the_results": {"notes": ["DFT reaches this structure both by itself and after a learned potential has taken the relaxation's first steps. No distortion of lower symmetry was looked for, except any that an order of spins or orbitals brings, so the crystal may be unstable against one.", "Its volume ends 8% smaller than in the measured structure from which it began. The calculation leaves out thermal and zero-point expansion.", "The strongest bonds, judged by their lengths, form separate C₃₀H₃₈O₂N₆ groups, and the shortest contact between those is H–H at 2.16 Å. Between atoms other than H it is C–N at 3.20 Å.", "No moments survive from a start with parallel spins.", "The band gap is indirect, from Γ to the zone-boundary point k = (0.5, 0, −0.5). The least direct gap lies at the zone-boundary point k = (0.5, 0, 0). Here k is in the reciprocal axes of the conventional cell.", "In our tests on crystals of molecules, so narrow a gap in r²SCAN+rVV10 was typically 25 to 40% narrower than HSE06's, which may itself be too narrow."]}, "run_times": {"relaxation_and_ground_state": ["The learned potential PET-MAD, first guess at the structure, which DFT may not use (76 atoms): 79 s on 4 vCPUs (AMD EPYC).", "r²SCAN+rVV10 single point, 2 runs (76 atoms, 12 k-points, spin-polarised): 9 to 10 s each on 16 vCPUs (AMD EPYC).", "r²SCAN+rVV10 relaxation, 5 runs (76 atoms): from 8 s (12 k-points, 2 steps) to 48 s (72 k-points, 2 steps) on 16 vCPUs, summing to 2.1 min.", "r²SCAN+rVV10 single point with band energies, 2 runs (76 atoms, 18 k-points): 17 s (bands at 77 k-points) and 39 s (bands at 66 k-points) on 16 vCPUs.", "Together these used 59 vCPU-minutes."]}}